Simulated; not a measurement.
{"formula": "Rb3H2(BH4)", "space_group": "Cmc2_1", "property": "refractive index and optical absorption", "method": {"name": "r²SCAN by independent particles, moved to HSE06's gap, without excitons, local fields, phonons or spin–orbit coupling", "program": "dft", "known_error": "In our tests on 54 crystals with direct gaps over 1.2 eV, it missed the refractive index measured below the gap by 3% on average, while Abbe numbers were about a quarter too high, and absorption near the edge was often only half the measured."}, "notes": ["Coordinates of k are in the reciprocal axes of the conventional cell.", "The remaining notes are on the crystal's structure and ground state.", "The gap in r²SCAN is typically 20 to 30% too narrow, by our tests."], "values": {"refractive_index_at_long_wavelengths": 1.56, "electronic_permittivity": 2.43, "refractive_index_at_589_nm": 1.59, "refractive_index_at_589_nm_by_polarisation": {"along a": 1.58, "along b": 1.59, "along c": 1.59}, "birefringence_at_long_wavelengths": 0.008, "birefringence_at_589_nm": 0.012, "abbe_number": 23, "onset_of_direct_absorption_at_1_per_μm_eV": 4.61, "onset_above_band_gap_eV": 0.09, "onset_of_direct_absorption_at_10_per_μm_eV": 4.74, "direct_absorption_at_589_nm_per_μm": 0, "efficiency_of_an_ideal_solar_cell_0.5_μm_thick_by_direct_absorption_percent": 0.0}, "structure": {"cell": {"a": 12.436, "b": 8.317, "c": 7.564}, "sites": [["Rb", "4a", 0, 0.0211, 0], ["Rb", "8b", 0.1844, 0.413, 0.4262], ["B", "4a", 0, 0.335, 0.7619], ["H", "4a", 0, 0.3615, 0.9207], ["H", "4a", 0, 0.4628, 0.6814], ["H", "8b", 0.0807, 0.2571, 0.7251], ["H", "8b", 0.1675, 0.1152, 0.2421]], "relaxed_in": "r²SCAN", "starting_structure": "a calculated one from the Alexandria database"}, "ground_state": {"method": "r²SCAN", "program": "dft", "energy_above_hull_meV_per_atom": 26, "magnetic_order": "none"}, "notes_on_the_results": {"notes": ["Every transition is moved up by 0.63 eV, which makes the least direct gap 4.61 eV, as in HSE06. The band gap in HSE06 is 4.51 eV, and without phonons nothing is absorbed between the two.", "The transition across r²SCAN's least direct gap, at a point near k = (0, 0.72, 0), is weak: its Kane energy 2|p|²/m is 0.38 eV, as a mean over polarisations (0.00 along a, 0.99 along b and 0.16 along c). The first transition at that point whose mean Kane energy is 1 eV or more lies 1.84 eV higher.", "The polarisations' onsets lie close together: their spread, from where one reaches 1 per μm to where all do, is 0.01 eV.", "Up to 12 eV, the mean ε₂, smoothed by 0.1 eV, has peaks of 2.7 at 5.3 eV, 1.0 at 6.4 eV, 2.2 at 8.4 eV and 1.9 at 9.6 eV.", "The onsets share the error of HSE06's gap. In our tests on crystals other than halides to which it gave 4 to 6 eV, HSE06 missed 14 measured band gaps by 0.4 eV on average, nearly always too narrow, and 28 edges of absorption by as much, either way."]}, "run_times": {"this_property": ["HSE06 single point with band energies (20 atoms, 3×3×3 k-mesh, bands at 7 k-points): 29 s on 16 vCPUs (Intel Xeon).", "r²SCAN single point with independent-particle optics (20 atoms, 48 k-points, 112 bands, k·p interpolation between the k-points): 93 s on 4 vCPUs (Intel Xeon).", "r²SCAN single point with independent-particle optics (20 atoms, 48 k-points, 1 k-point for the optics, 41 empty bands): 38 s on 4 vCPUs (Intel Xeon).", "Together these used 16 vCPU-minutes."]}}